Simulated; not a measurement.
{"series": "Si adatoms on faces of Ru", "what_changes": "the face", "about": "These values are gathered from the members' own records, and the series may have further members that aren't given here. A pair of members is compared in the methods that have both. The methods disagree on it if two put it in opposite orders, each by more than any stated margin, and it's otherwise too close to tell if one is within that margin. Signs are counted likewise. A percentage is null where the mean size is within the margin. Agreement between methods doesn't show that they're right.", "quantities": [{"quantity": "barrier for hopping, in the easiest direction, in eV", "methods_and_checks": ["Plane-wave PAW in the DFT code. Sites and paths were searched on a learned potential that was corrected to each member's first method, and were converged in every semilocal one, while any hybrid's values are single points. A barrier for hopping is the highest saddle on the lowest route that was found from the adatom's lowest site to a copy of it, less that site's energy. On flat faces, mostly of metals, r²SCAN+rVV10's barriers have a median error of 26% against 87 measurements, which misses our mark of 20%."], "members": [{"member": "Ru(0001)", "note": "Its own record lists a doubt.", "r²SCAN+rVV10": 0.377, "PBEsol": 0.343, "RPBE": 0.327}, {"member": "Ru(10-10)", "note": "Its own record lists a doubt.", "PBEsol": 0.591, "r²SCAN+rVV10": 0.623, "RPBE": 0.555}], "agreement": {"margin": 0.02, "all methods": {"on_each_member's_sign": {"agree": 2, "disagree": 0}, "on_each_pair's_order": {"agree": 1, "disagree": 0}}, "PBEsol against r²SCAN+rVV10": {"on_each_member's_sign": {"agree": 2, "disagree": 0}, "on_each_pair's_order": {"agree": 1, "disagree": 0}, "mean_difference": -0.033, "mean_absolute_difference_as_percent_of_the_mean_size": 6.6, "mean_absolute_difference_in_changes_between_members_as_percent_of_their_mean_size": 0.8}, "RPBE against r²SCAN+rVV10": {"on_each_member's_sign": {"agree": 2, "disagree": 0}, "on_each_pair's_order": {"agree": 1, "disagree": 0}, "mean_difference": -0.059, "mean_absolute_difference_as_percent_of_the_mean_size": 11.8, "mean_absolute_difference_in_changes_between_members_as_percent_of_their_mean_size": 7.3}}}, {"quantity": "adsorption energy, in eV", "methods_and_checks": ["Plane-wave PAW in the DFT code. Sites and paths were searched on a learned potential that was corrected to each member's first method, and were converged in every semilocal one, while any hybrid's values are single points. An adsorption energy is from the clean slab and the free atom, and is negative where the atom binds. Against 26 measured adsorption energies of metal atoms, nearly all on metals, r²SCAN+rVV10's median error is 26% (0.53 eV; always guessing the measured median gives 15%), and it binds too strongly in 21. That misses our mark of 10%."], "members": [{"member": "Ru(0001)", "note": "Its own record lists a doubt.", "r²SCAN+rVV10": -5.896, "PBEsol": -6.01, "RPBE": -5.157}, {"member": "Ru(10-10)", "note": "Its own record lists a doubt.", "PBEsol": -6.629, "r²SCAN+rVV10": -6.451, "RPBE": -5.676}], "agreement": {"margin": 0.02, "all methods": {"on_each_member's_sign": {"agree": 2, "disagree": 0}, "on_each_pair's_order": {"agree": 1, "disagree": 0}}, "PBEsol against r²SCAN+rVV10": {"on_each_member's_sign": {"agree": 2, "disagree": 0}, "on_each_pair's_order": {"agree": 1, "disagree": 0}, "mean_difference": -0.146, "mean_absolute_difference_as_percent_of_the_mean_size": 2.4, "mean_absolute_difference_in_changes_between_members_as_percent_of_their_mean_size": 11.5}, "RPBE against r²SCAN+rVV10": {"on_each_member's_sign": {"agree": 2, "disagree": 0}, "on_each_pair's_order": {"agree": 1, "disagree": 0}, "mean_difference": 0.757, "mean_absolute_difference_as_percent_of_the_mean_size": 12.3, "mean_absolute_difference_in_changes_between_members_as_percent_of_their_mean_size": 6.5}}}]}